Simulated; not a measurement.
{"formula": "CsGdZnTeSe2", "space_group": "Cmcm", "property": "Bader charges", "method": {"name": "r²SCAN+rVV10, with Bader's analysis of the density", "program": "our DFT code", "known_error": "In our tests on over 100 crystals, our DFT code's and VASP's mean charges of an element differed by 0.01 e in the median, and by about 0.3 e at most, in perchlorates, where our DFT code's match a calculation with all the electrons."}, "notes": ["A Bader charge is not an oxidation state: in a salt it's usually smaller, and in an alloy it also counts how the atoms share the space.", "Our own script averages the atoms' charges, and gives any maximum of the density on a bond between two like atoms of a non-metal or metalloid to those atoms.", "The values leave out spin–orbit coupling.", "The remaining notes are on the crystal's structure and ground state.", "The gap in r²SCAN+rVV10 is typically 20 to 30% too narrow, by our tests.", "With spin–orbit coupling a gap in r²SCAN+rVV10 is usually too narrow, so it needn't be nearer the real one than the gap without.", "r²SCAN+rVV10 can choose the wrong magnetic order, or give one to a crystal that really has none."], "caution": "The crystal's structure or ground state is in some doubt; see the notes after the results.", "values": {"mean_charges_e": {"Cs": 0.81, "Gd": 1.84, "Zn": 0.63, "Te": -0.97, "Se": -1.15}, "mean_basin_volumes_Å3": {"Cs": 39.7, "Gd": 17.7, "Zn": 15.1, "Te": 43.7, "Se": 39.8}}, "structure": {"cell": {"a": 4.238, "b": 16.511, "c": 11.43}, "sites": [["Cs", "4c", 0, 0.238, 0.25], ["Gd", "4a", 0, 0, 0], ["Zn", "4c", 0, 0.5303, 0.25], ["Te", "4c", 0, 0.9279, 0.25], ["Se", "8f", 0, 0.3905, 0.5697]], "relaxed_in": "r²SCAN+rVV10", "starting_structure": "a calculated one from the Open Quantum Materials Database"}, "ground_state": {"method": "r²SCAN+rVV10", "program": "our DFT code", "energy_above_hull_meV_per_atom": 18, "magnetic_order": "antiferromagnetic"}, "notes_on_the_results": {"notes": ["The basins leave out 2% of the cell, where the density is under 0.001 electrons per bohr³.", "The remaining notes are on the crystal's structure and ground state.", "The ground state's band edges weren't searched for again with spin–orbit coupling, so its gap with that may be too wide."]}, "run_times": {"this_property": ["Our DFT code, r²SCAN+rVV10 single point with Bader charges (24 atoms, 72 k-points, spin-polarised): 60 s on 16 vCPUs (AMD EPYC)."]}}